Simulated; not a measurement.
{"formula": "PdIn", "space_group": "Pm-3m", "property": "sound speeds, the Debye temperature, and rough estimates of the thermal conductivity", "method": {"name": "Christoffel's equation for sound, starting from the crystal as relaxed in LDA", "program": "dft", "run_in": "LDA", "by_quantity": ["Debye temperature, longitudinal speed of sound, transverse speed of sound: LDA, from the elastic constants"], "in_general": "The elastic constants, from strained cells in the ground state's own method, give the speeds and the Debye temperature. Cahill's model gives the conductivity of a glass, and Slack's formula a rough one for the crystal, with no scattering calculated and the anharmonicity guessed from Poisson's ratio. In our test on 51 measured crystals, with r²SCAN's elastic constants, Slack's was typically off by a factor of 2.6, either way. The ground state's own program gives the stresses. Our own scripts fit the elastic constants to them, and apply the published formulas."}, "values": {"longitudinal_sound_speed_of_a_polycrystal_in_km/s": 4.25, "shear_sound_speed_of_a_polycrystal_in_km/s": 1.8, "Debye_mean_of_the_sound_speeds_in_km/s": 1.98, "highest_sound_speed_in_any_direction_in_km/s": 4.61, "lowest_sound_speed_in_any_direction_in_km/s": 1.18, "acoustic_impedance_of_a_polycrystal_in_MRayl": 47.0, "Debye_temperature_from_the_elastic_constants_in_K": 231, "least_lattice_thermal_conductivity_at_300_K_by_Cahill's_model_in_W/(m_K)": 0.63, "lattice_thermal_conductivity_at_300_K_by_Slack's_formula_in_W/(m_K)": null}, "structure": {"cell": {"a": 3.214}, "sites": [["Pd", "1a", 0, 0, 0], ["In", "1b", 0.5, 0.5, 0.5]], "relaxed_in": "LDA", "starting_structure": "a calculated one from the Materials Project"}, "notes_on_the_results": {"notes": ["Sound, from the elastic constants by the DFT code's LDA: in a polycrystal 4.25 km/s lengthwise and 1.80 in shear, from a bulk modulus of 152 GPa, a shear modulus of 35.8 GPa and a density of 11.06 g/cm³. Its acoustic impedance is 47.0 MRayl.", "The three waves' speeds in km/s are 3.95, 2.37 and 2.37 along a. Over all directions they range from 1.18 to 4.61.", "Debye temperature: 231 K, from a mean speed of 1.98 km/s, which is over the single crystal's directions and weights the slowest waves most.", "Cahill's model gives 0.63 W/(m K) at 300 K for the conductivity that its lattice would have as a glass, which is roughly the least that it could have.", "In LDA it is a metal, whose electrons carry and scatter heat, so Slack's estimate is left out."]}, "run_times": {"this_calculation": ["LDA relaxation in a fixed cell for the elastic constants, 2 runs (2 atoms, 25×25×25 k-mesh, 1 step): 4 to 10 s each on 16 vCPUs."]}}